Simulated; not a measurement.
{"formula": "Sc6CoAl2", "space_group": "P-62m", "property": "magnetic moments under pressure", "method": {"name": "r²SCAN, from cells of slightly less and more volume with the shape and atoms relaxed, at 0 K", "program": "dft", "known_error": "In our tests of r²SCAN on three strongly magnetic metals, the net moment's fall with pressure was within 12% of the measured one in two of them, but three times too small in YFe₂, and in 29 crystals whose d ln m/d ln V was 1 or more, another meta-GGA found no magnetic order in half, and typically differed by a factor of two in the rest."}, "notes": ["The remaining notes are on the crystal's structure and ground state.", "r²SCAN puts the magnetic metals Cr, Fe and Co too low in energy beside many of their compounds, so one that has been made can seem unstable, most of all where that element is among its competing phases.", "r²SCAN can give a metal moments that are too large, or that the real one lacks, and can choose the wrong order."], "structure": {"cell": {"a": 8.013, "c": 3.393}, "sites": [["Sc", "3f", 0.394, 0, 0], ["Sc", "3g", 0.753, 0, 0.5], ["Co", "1a", 0, 0, 0], ["Al", "2d", "1/3", "2/3", 0.5]], "relaxed_in": "r²SCAN", "starting_structure": "a calculated one from the Open Quantum Materials Database"}, "values": {"log_moment_slope_with_log_volume": 0.54, "hydrostatic_bulk_modulus_GPa": 73.6}, "ground_state": {"method": "r²SCAN", "program": "dft", "energy_above_hull_meV_per_atom": 37, "magnetic_order": "ferromagnetic"}, "notes_on_the_results": {"notes": ["With 2% less and more volume (steps of 0.02 in ln V), and the shape and atoms relaxed, in the same magnetic order, the pressure changes by +1.53 and −1.42 GPa, which is a bulk modulus of 73.6 GPa. Each 1% of volume changes a by 0.30% and c by 0.39%.", "The integral of the spin density's size, which is 0.50 μB per atom, changes by −1.11% when squeezed and by +1.05% when stretched, so d ln m/d ln V is 0.54. The net moment changes by −0.003 and +0.003 μB per formula unit."]}, "run_times": {"this_property": ["r²SCAN relaxation in a fixed cell, 5 runs (9 atoms, 540 k-points, spin-polarised): from 18 s (1 step) to 33 s (2 steps) on 16 vCPUs (AMD EPYC), summing to 2.0 min."]}}